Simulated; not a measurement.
{"formula": "Zn2OSe", "space_group": "I-42d", "property": "lattice thermal conductivity", "of": {"temperature_K": 300}, "method": {"name": "the phonons' Boltzmann equation with three-phonon, four-phonon and isotope scattering, and wave-like tunnelling between branches, on forces from r²SCAN", "program": "The DFT code, phono3py 4.13 and FourPhonon 1.3, with our own scripts for the force constants", "known_error": "In our test of r²SCAN near 300 K on 44 crystals that are bonded in three dimensions, it lay typically 13% above single crystals' measured values and 50% above polycrystals', and one in ten was off by a factor of 2."}, "notes": ["The crystal is taken as perfectly ordered, and any mixing of its elements on one kind of site, as in a solid solution, would usually lower the conductivity, and greatly if their masses differ widely.", "The conductivity is a mean over directions, for the perfect lattice as it is at 0 K, whether or not that survives to this temperature.", "The force constants were fitted to the forces in 140 randomly displaced supercells, with Born charges found by perturbation theory with r²SCAN.", "The strongest bonds set the cubic forces' share, which says little of a loosely held atom.", "The carriers' medians are weighted by the heat that each mode carries, and that of the free path needn't be the product of the other two. These medians follow whichever modes still carry the heat, so more scattering can raise them.", "Branches are counted from the lowest at each wavevector.", "The phonons' mesh has 1,210 wavevectors, and a listed mode's share of the heat is that of all its equivalent wavevectors together. The modes nearest Γ also stand for the longer waves that the mesh misses, so their shares, and those of the lowest frequencies, depend on the mesh.", "Tunnelling between branches is in the conductivity, and is left out of the shares of the heat and of the medians.", "The grains' walls are taken to scatter every phonon. The values by axis within one grain have the bulk crystal's tunnelling.", "Wavevectors q are in the reciprocal axes of the conventional cell.", "The remaining notes are on the crystal's structure and ground state.", "The gap of an oxide of Zn, Cd, In or tetravalent Sn in r²SCAN is often half the real one."], "structure": {"cell": {"a": 5.092, "c": 10.129}, "sites": [["Zn", "8d", 0.176, 0.25, 0.125], ["O", "4a", 0, 0, 0], ["Se", "4b", 0, 0, 0.5]], "relaxed_in": "r²SCAN", "starting_structure": "a calculated one from the Alexandria database"}, "values": {"conductivity_W_per_m_K": 11, "conductivity_by_axis_W_per_m_K": {"a": 11, "b": 11, "c": 12}, "isotopically_pure_conductivity_W_per_m_K": 12, "conductivity_in_100_nm_grains_W_per_m_K": 5.7, "conductivity_by_axis_within_one_100_nm_grain_W_per_m_K": {"a": 5.7, "b": 5.7, "c": 5.9}, "frequency_below_which_heat_is_carried_in_100_nm_grains_cm-1": {"50%": 61, "90%": 154}, "percent_of_heat_by_the_lowest_three_branches_in_100_nm_grains": 69, "lattice_thermal_diffusivity_mm2_per_s": 5.0, "isochoric_heat_capacity_MJ_per_m3_K": 2.24, "heat_carriers": {"median_free_path_nm": 94, "median_speed_km_per_s": 2.4, "median_lifetime_ps": 37, "percent_of_heat_capacity_that_carries_half_the_heat": 1.1}, "frequency_below_which_heat_is_carried_cm-1": {"50%": 49, "90%": 112}, "percent_of_heat_by_frequency_cm-1": {"0 to 20": 9, "20 to 40": 23, "40 to 60": 33, "60 to 80": 18, "80 to 100": 5, "100 to 120": 2, "120 to 140": 2, "140 to 160": 3, "over 160": 5}, "percent_of_heat_by_branch": {"1": 29, "2": 27, "3": 28, "4": 2, "5": 2, "6": 2, "7 to 24": 10}, "modes_that_carry_the_most_heat": [{"branch": 3, "at": "q = (1/11, 0, 1/5)", "equivalent_wavevectors": 8, "frequency_cm-1": 46, "speed_km_per_s": 4.9, "lifetime_ps": 73, "percent_of_heat": 5.3}, {"branch": 3, "at": "q = (1/11, 0, 0)", "equivalent_wavevectors": 4, "frequency_cm-1": 27, "speed_km_per_s": 4.5, "lifetime_ps": 160, "percent_of_heat": 5.2}, {"branch": 3, "at": "q = (0, 0, 1/5)", "equivalent_wavevectors": 2, "frequency_cm-1": 31, "speed_km_per_s": 4.7, "lifetime_ps": 140, "percent_of_heat": 2.8}, {"branch": 2, "at": "q = (1/11, 0, 0)", "equivalent_wavevectors": 4, "frequency_cm-1": 18, "speed_km_per_s": 3.0, "lifetime_ps": 180, "percent_of_heat": 2.6}, {"branch": 3, "at": "q = (1/11, 1/11, 1/5)", "equivalent_wavevectors": 8, "frequency_cm-1": 58, "speed_km_per_s": 4.9, "lifetime_ps": 39, "percent_of_heat": 2.5}, {"branch": 1, "at": "q = (1/11, 0, 0)", "equivalent_wavevectors": 4, "frequency_cm-1": 14, "speed_km_per_s": 2.4, "lifetime_ps": 220, "percent_of_heat": 2.1}, {"branch": 3, "at": "q = (1/11, 1/11, 0)", "equivalent_wavevectors": 4, "frequency_cm-1": 40, "speed_km_per_s": 4.7, "lifetime_ps": 67, "percent_of_heat": 2.1}, {"branch": 3, "at": "q = (2/11, 0, 1/5)", "equivalent_wavevectors": 8, "frequency_cm-1": 66, "speed_km_per_s": 4.2, "lifetime_ps": 39, "percent_of_heat": 1.6}], "heat_capacity_weighted_anharmonic_linewidth_percent_of_frequency": 1.0, "cubic_forces_at_classical_thermal_displacements_percent_of_harmonic": 22, "four_phonon_percent_of_heat_carrying_phonons_scattering": 10, "tunnelling_percent_of_conductivity": 1}, "ground_state": {"method": "r²SCAN", "program": "dft", "energy_above_hull_meV_per_atom": 102, "magnetic_order": "none"}, "notes_on_the_results": {"notes": ["The conductivity would be 11% higher without four-phonon scattering, and 1% lower in the relaxation-time approximation.", "Our own correction for the longest sound waves, which phono3py's mesh samples poorly, gives 12% of the conductivity.", "By the fitted force constants, the lowest optical mode at Γ is 86 cm⁻¹, with 72% of its kinetic energy on Zn and 27% on Se; and the lowest mode of the waves that double the cell, at q = (1/2, 1/2, 0), is 61 cm⁻¹, with 56% of its kinetic energy on Zn and 43% on Se.", "A separate calculation of its harmonic spectrum, by frozen waves, found no imaginary mode at its own wavevectors."]}, "run_times": {"this_property": ["Drawing of randomly displaced supercells: 2 s on 4 vCPUs (AMD EPYC).", "r²SCAN single point, 64 runs: from 10 s (40 atoms, 12 k-points) to 23 s (40 atoms, 24 k-points) on 16 vCPUs (AMD EPYC), summing to 15 min.", "r²SCAN single point, 80 runs: from 18 s (24 atoms, 18 k-points) to 32 s (32 atoms, 12 k-points) on 4 vCPUs (AMD EPYC), summing to 34 min.", "r²SCAN DFPT permittivity and Born charges with their ground state (8 atoms, 200 k-points, 10×10×10 k-mesh for the density and further k-points of its own for the field's response): 41 s on 16 vCPUs (AMD EPYC).", "phono3py and FourPhonon, phonon Boltzmann transport with three-phonon scattering and randomly sampled four-phonon processes, after a fit of force constants to given forces (8 atoms, 1,210 three-phonon q-points): 3.3 min on 16 vCPUs (Intel Xeon).", "Together these used 7.4 vCPU-hours."]}}